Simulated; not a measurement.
{"formula": "K3CdB5O10", "space_group": "P2_1/c", "property": "an insulator's quasiparticle gap, as photoemission measures it", "method": {"name": "G₀W₀, starting from the crystal as relaxed in r²SCAN", "program": "dft", "settings": {"start": "PBE"}, "as_run": ["G₀W₀ from PBE, by the DFT code, on the structure that r²SCAN relaxed in the DFT code, with the screening's full dependence on frequency and without spin–orbit coupling or phonons."], "by_quantity": ["band gap, least direct gap: G₀W₀ from PBE"], "in_general": "One step of many-body perturbation theory corrects a starting functional's band edges for screened exchange and correlation. Excitons, phonons and spin–orbit coupling, which usually lower absorption edges, are left out. Started from r²SCAN it averaged 0.1 eV above 24 simple solids' measured gaps, and started from HSE06 0.3, scattering by 0.2. From r²SCAN, shallow filled d levels left gaps too narrow, by 1.4 eV in CuCl and 0.5 in ZnO, probably partly because our basis is incomplete. The DFT code calculates the quasiparticle levels. Our own scripts extrapolate them in plane waves and k-points, interpolate the corrections onto the crystal's denser bands, and for heavy atoms may estimate spin–orbit coupling from its effect in r²SCAN.", "caveats": ["One step of GW depends on its start. From PBE it usually leaves gaps too narrow, most with shallow filled d levels, or where it more than doubles PBE's gap."]}, "notes": ["G₀W₀ from PBE, by the DFT code, on the structure that r²SCAN relaxed in the DFT code, with the screening's full dependence on frequency and without spin–orbit coupling or phonons."], "caution": "Some of these results are doubtful; see the notes after them.", "structure": {"cell": {"a": 7.563, "b": 18.825, "c": 8.364, "beta": 120.75}, "sites": [["K", "4e", 0.1064, 0.0778, 0.132], ["K", "4e", 0.1334, 0.0636, 0.6959], ["K", "4e", 0.3076, 0.7471, 0.0735], ["Cd", "4e", 0.4113, 0.5891, 0.3638], ["B", "4e", 0.0251, 0.1858, 0.3461], ["B", "4e", 0.2748, 0.2178, -0.0123], ["B", "4e", 0.3558, 0.5718, 0.9839], ["B", "4e", 0.3765, 0.565, 0.7007], ["B", "4e", 0.4003, 0.1544, 0.5513], ["O", "4e", 0.07, 0.2415, 0.8836], ["O", "4e", 0.1619, 0.6667, 0.2866], ["O", "4e", 0.1802, 0.1372, 0.4466], ["O", "4e", 0.2748, 0.5462, 0.0815], ["O", "4e", 0.2811, 0.5457, 0.8017], ["O", "4e", 0.3275, 0.5279, 0.5452], ["O", "4e", 0.3057, 0.1477, 0.0033], ["O", "4e", 0.4298, 0.2319, 0.5656], ["O", "4e", 0.5024, 0.6246, 0.0487], ["O", "4e", 0.5067, 0.6226, 0.7608]], "relaxed_in": "r²SCAN", "starting_structure": "a measured one from the Crystallography Open Database"}, "values": {"band_gap_by_G₀W₀_from_PBE_in_eV": 6.81, "least_direct_gap_by_G₀W₀_from_PBE_in_eV": 6.87, "excess_of_the_least_direct_gap_over_the_band_gap_by_G₀W₀_from_PBE_in_eV": 0.06}, "notes_on_the_results": {"notes": ["Band gap by G₀W₀: 6.81 eV, indirect, from the zone-boundary point k = (0.5, 0.5, −0.5) to Γ. The least direct gap is 6.87 eV, at Γ. Other k-points, in another valley or along a flat band, lie so near an edge in energy that whether the gap is direct is too close to tell. Taken at face value, the valence band is 0.02 eV lower at a point near k = (0.17, 0.25, −0.4) than at the zone-boundary point k = (0.5, 0.5, −0.5). Here k is in the reciprocal axes of the conventional cell.", "In PBE, G₀W₀'s two edge states lie 4.00 eV apart. With bare exact exchange in place of PBE's exchange and correlation they would lie 14.0 eV apart, so screening takes back 7.2 eV. The quasiparticles' weights Z are 0.78 at the top and 0.86 at the bottom.", "Convergence: 6 k-points, with the screening and the empty bands cut off at 100 eV, give an unconverged 6.27 eV. Extrapolating the mesh, from 3 and 6 points, changes that by 0.00 eV. Extrapolating the basis, by runs with harder PAW files and cutoffs of up to 260 eV on a coarser mesh, and by a remainder that is fitted to higher cutoffs in small cells, changes it by +0.54 eV. An edge lies between the mesh's points, where the correction is interpolated. The numerical error is about ±0.09 eV, mostly from the basis."], "on_the_method": {"caveats": ["An edge lies between the mesh's points, where the correction is interpolated. The numerical error is about ±0.09 eV, mostly from the basis."], "uncertainty_of_the_calculation": {"band gap": "0.09 eV"}}}, "run_times": {"this_calculation": ["G₀W₀@PBE quasiparticle energies with their ground state, 4 runs (76 atoms): from 8.9 min (3 k-points, 2,568 bands, 100 eV screening cutoff) to 80 min (1 k-point, 9,987 bands, 260 eV screening cutoff) on 60 vCPUs (AMD EPYC), summing to 2.5 h.", "G₀W₀@PBE quasiparticle energies with their ground state, 2 runs (76 atoms, 1 k-point): 2.6 min (2,568 bands, 100 eV screening cutoff) and 12 min (2,744 bands, 105 eV screening cutoff) on 16 vCPUs (AMD EPYC).", "r²SCAN single point with band energies, 2 runs (76 atoms, 10 k-points): 10 s (bands at 3 k-points) and 12 s (bands at 2 k-points) on 16 vCPUs (AMD EPYC).", "r²SCAN+SOC single point with band energies (76 atoms, 10 k-points, with a search for the band edges over many further k-points): 85 s on 16 vCPUs (AMD EPYC).", "Together these used 154 vCPU-hours."]}}